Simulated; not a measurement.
{"material": "CuAu(101) on MgSiN₂(010) (β-NaFeO₂ structure)", "family": "metal films on covalent crystals", "design": {"metal": "CuAu(101)", "substrate": "MgSiN2(010)"}, "interface": "CuAu(101) on MgSiN₂(010) (β-NaFeO₂ structure)", "metal_structure": "L1₀", "model": "A clean film on a clean face, at 0 K. It is strained to a common cell with at least six of its atoms to a layer, and never to a smaller one or a multiple of that, even where the two lattices match, so it usually meets the face at many different sites. The work of adhesion is the work to part them, or twice the metal's surface energy if that is less. The contact angle follows from it by the Young–Dupré equation.", "method": "r²SCAN+rVV10 with PAW at 450 eV, in the DFT code. The learned potential PET-MAD searched for the face's reconstruction and the film's placing, and DFT relaxed the lowest that it found, with the ceramic's lower half held and the film's outer layers rigid. There is no dipole correction. Each material's crystal and surface energy, and an insulator's band edges, were calculated once beforehand, and aren't among this design's timed runs.", "check_against_measurements": {"summary": "This method failed its check. The work of adhesion was compared with published wetting, mostly read at second hand. Nearly all is of liquid drops, whose works were divided by 0.78, the median ratio of the liquids' measured tensions to the calculated surface energies. On 27 pairs, changes were 0.65 J/m² off, where 0.45 was allowed and predicting none gives 0.61, and the values were 0.7 J/m² too high on average, perhaps because the measured faces were oxidised. Changes of metal on one crystal were 0.44 off, against 0.70, and changes of crystal 0.92, against 0.36. The angle was not scored, and the height and the barrier are unchecked. Only six of the listed crystals were compared, and no film of Sb, Bi or a compound.", "properties": {}}, "warnings": ["The film is perfectly ordered, and none of its elements is let gather at a face. Its contact angle is only formal."], "caution": "Some of these results are doubtful; see the notes after them.", "work_of_adhesion_J_per_m2": 1.56, "work_to_part_J_per_m2": 1.56, "work_to_part_before_sides_relax_J_per_m2": 2.27, "work_to_part_by_PET_MAD_J_per_m2": 1.05, "given_back_as_sides_relax_J_per_m2": {"film": 0.33, "ceramic": 0.38}, "contact_angle_degrees": 84, "metal_surface_energy_J_per_m2": 1.41, "ceramic_surface_energy_mean_of_both_faces_J_per_m2": 2.35, "first_layer_above_highest_ceramic_atom_angstrom": 2.0, "first_layer_to_nearest_ceramic_atom": {"Au–N": {"least_angstrom": 3.26, "mean_angstrom": 3.33, "film_atoms": 4, "film_atoms_near_the_least": 4, "near_means_within_angstrom": 0.35}, "Au–Si": {"least_angstrom": 2.46, "mean_angstrom": 3.21, "film_atoms": 4, "film_atoms_near_the_least": 2, "near_means_within_angstrom": 0.35}, "Au–Mg": {"least_angstrom": 2.6, "mean_angstrom": 3.22, "film_atoms": 4, "film_atoms_near_the_least": 2, "near_means_within_angstrom": 0.35}, "Cu–N": {"least_angstrom": 1.97, "mean_angstrom": 2.06, "film_atoms": 4, "film_atoms_near_the_least": 4, "near_means_within_angstrom": 0.35}, "Cu–Si": {"least_angstrom": 2.74, "mean_angstrom": 2.8, "film_atoms": 4, "film_atoms_near_the_least": 4, "near_means_within_angstrom": 0.35}, "Cu–Mg": {"least_angstrom": 2.77, "mean_angstrom": 2.87, "film_atoms": 4, "film_atoms_near_the_least": 4, "near_means_within_angstrom": 0.35}}, "in_the_top_angstrom_of_a_cell_of_the_bare_face": "2 N, 1 Mg and 1 Si", "area_angstrom2": 52.4, "film_principal_strains": [0.0517, -0.0348], "angle_as_laid_between_film_shortest_in_plane_bond_and_face_shortest_repeat_degrees": 27.9, "k_mesh": [5, 3, 1], "electron_barrier_with_HSE06_edges_eV": 3.22, "ceramic_HSE06_gap_on_its_mesh_eV": 5.58, "barrier_range_over_the_middle_atoms_eV": 0.26, "barrier_definition": "The bulk's HSE06 conduction edge, lined up on the electrostatic potential at the slab's middle atoms, less the slab's r²SCAN+rVV10 Fermi level. The range is the span of those atoms' line-ups. That span is between single sites of a thin, relaxed slab, and isn't the mean's error. In 173 test designs the innermost atoms alone moved the mean by at most about 0.25 eV.", "bulk_HSE06_and_r2SCAN_edges_seconds_on_16_CPUs": 57, "crystals": ["MgSiN₂ is indexed in Pna21, with a = 5.263 Å, b = 6.444 Å, c = 4.979 Å, as DFT relaxed it. It started from the Materials Project's entry mp-3677, which PET-MAD relaxed first.", "CuAu is indexed in P4/mmm, with a = 2.845 Å, c = 3.533 Å, as DFT relaxed it. It started from the Crystallography Open Database's entry 9004223, which PET-MAD relaxed first."], "structure_relaxed_by_PET_MAD": {"cell_angstrom": [[0.0, 5.263, 0.0], [-9.957, 0.0, 0.0], [0.0, 0.0, 31.4]], "elements": ["N", "N", "Si", "Si", "Mg", "Mg", "N", "N", "N", "N", "Mg", "Mg", "Si", "Si", "N", "N", "N", "N", "Si", "Si", "Mg", "Mg", "N", "N", "N", "N", "Mg", "Mg", "Si", "Si", "N", "N", "N", "N", "Si", "Si", "Mg", "Mg", "N", "N", "N", "N", "Mg", "Mg", "Si", "Si", "N", "N", "N", "N", "Si", "Si", "Mg", "Mg", "N", "N", "N", "N", "Mg", "Mg", "Si", "Si", "N", "N", "Cu", "Cu", "Cu", "Cu", "Au", "Au", "Au", "Au", "Cu", "Cu", "Cu", "Cu", "Au", "Au", "Au", "Au", "Cu", "Cu", "Cu", "Cu", "Au", "Au", "Au", "Au", "Cu", "Cu", "Cu", "Cu", "Au", "Au", "Au", "Au"], "positions_angstrom": [[-2.961, 3.154, 5.5], [-7.94, 3.154, 5.5], [-2.408, 4.611, 5.992], [-7.386, 4.611, 5.992], [-0.007, 3.083, 5.652], [-4.986, 3.083, 5.652], [-0.783, 4.98, 5.897], [-5.761, 4.98, 5.897], [-3.268, 0.272, 7.119], [-8.246, 0.272, 7.119], [-2.54, 2.146, 7.232], [-7.518, 2.146, 7.232], [-5.001, 0.374, 7.292], [-0.022, 0.374, 7.292], [-0.446, 2.058, 7.475], [-5.424, 2.058, 7.475], [-0.446, 4.689, 8.716], [-5.425, 4.689, 8.716], [-4.976, 2.996, 8.892], [-9.954, 2.996, 8.892], [-2.556, 4.809, 8.953], [-7.534, 4.809, 8.953], [-3.245, 2.875, 9.087], [-8.224, 2.875, 9.087], [-0.759, 2.374, 10.322], [-5.738, 2.374, 10.322], [-0.06, 0.445, 10.502], [-5.038, 0.445, 10.502], [-2.489, 2.261, 10.52], [-7.467, 2.261, 10.52], [-2.935, 0.573, 10.713], [-7.914, 0.573, 10.713], [-2.936, 3.206, 11.931], [-7.907, 3.207, 11.931], [-2.492, 4.895, 12.133], [-7.467, 4.897, 12.131], [-0.064, 3.072, 12.146], [-5.05, 3.075, 12.154], [-0.763, 5.007, 12.319], [-5.74, 5.018, 12.325], [-3.248, 0.253, 13.563], [-8.232, 0.251, 13.557], [-2.554, 2.19, 13.724], [-7.54, 2.188, 13.724], [-4.976, 0.37, 13.756], [-9.961, 0.358, 13.749], [-0.44, 2.05, 13.946], [-5.429, 2.057, 13.972], [-0.458, 4.668, 15.154], [-5.431, 4.684, 15.156], [-4.98, 3.016, 15.379], [-0.017, 2.993, 15.37], [-2.544, 4.81, 15.414], [-7.508, 4.81, 15.377], [-3.256, 2.912, 15.558], [-8.242, 2.923, 15.558], [-0.778, 2.303, 16.767], [-5.749, 2.398, 16.814], [0.016, 0.406, 16.899], [-5.083, 0.415, 16.948], [-2.477, 2.126, 16.87], [-7.449, 2.177, 16.876], [-3.027, 0.545, 17.126], [-7.887, 0.562, 17.105], [-10.456, 7.312, 19.108], [-18.096, 5.856, 19.093], [-12.993, 5.706, 19.108], [-15.468, 7.725, 18.937], [-12.956, 8.336, 19.111], [-10.553, 9.89, 19.237], [-15.612, 5.049, 19.475], [-18.006, 3.229, 19.113], [-11.955, 7.317, 21.359], [-19.557, 8.645, 21.438], [-14.357, 6.084, 21.418], [-17.205, 4.561, 21.459], [-12.081, 4.702, 21.525], [-19.45, 6.05, 21.425], [-14.538, 8.632, 21.478], [-16.875, 7.157, 21.401], [-10.597, 4.963, 23.684], [-18.065, 6.278, 23.684], [-13.086, 8.91, 23.684], [-15.576, 7.594, 23.684], [-13.086, 6.278, 23.684], [-10.597, 7.594, 23.684], [-15.576, 4.962, 23.684], [-18.065, 8.91, 23.684], [-11.576, 6.516, 25.9], [-19.044, 7.831, 25.9], [-14.066, 5.2, 25.9], [-16.555, 9.147, 25.9], [-11.576, 9.147, 25.9], [-19.044, 5.2, 25.9], [-14.066, 7.831, 25.9], [-16.555, 6.516, 25.9]]}, "structure_relaxed_by_DFT": {"cell_angstrom": [[0.0, 5.263, 0.0], [-9.957, 0.0, 0.0], [0.0, 0.0, 31.4]], "elements": ["N", "N", "Si", "Si", "Mg", "Mg", "N", "N", "N", "N", "Mg", "Mg", "Si", "Si", "N", "N", "N", "N", "Si", "Si", "Mg", "Mg", "N", "N", "N", "N", "Mg", "Mg", "Si", "Si", "N", "N", "N", "N", "Si", "Si", "Mg", "Mg", "N", "N", "N", "N", "Mg", "Mg", "Si", "Si", "N", "N", "N", "N", "Si", "Si", "Mg", "Mg", "N", "N", "N", "N", "Mg", "Mg", "Si", "Si", "N", "N", "Cu", "Cu", "Cu", "Cu", "Au", "Au", "Au", "Au", "Cu", "Cu", "Cu", "Cu", "Au", "Au", "Au", "Au", "Cu", "Cu", "Cu", "Cu", "Au", "Au", "Au", "Au", "Cu", "Cu", "Cu", "Cu", "Au", "Au", "Au", "Au"], "positions_angstrom": [[-2.961, 3.154, 5.5], [-7.94, 3.154, 5.5], [-2.408, 4.611, 5.992], [-7.386, 4.611, 5.992], [-0.007, 3.083, 5.652], [-4.986, 3.083, 5.652], [-0.783, 4.98, 5.897], [-5.761, 4.98, 5.897], [-3.268, 0.272, 7.119], [-8.246, 0.272, 7.119], [-2.54, 2.146, 7.232], [-7.518, 2.146, 7.232], [-5.001, 0.374, 7.292], [-0.022, 0.374, 7.292], [-0.446, 2.058, 7.475], [-5.424, 2.058, 7.475], [-0.446, 4.689, 8.716], [-5.425, 4.689, 8.716], [-4.976, 2.996, 8.892], [-9.954, 2.996, 8.892], [-2.556, 4.809, 8.953], [-7.534, 4.809, 8.953], [-3.245, 2.875, 9.087], [-8.224, 2.875, 9.087], [-0.759, 2.374, 10.322], [-5.738, 2.374, 10.322], [-0.06, 0.445, 10.502], [-5.038, 0.445, 10.502], [-2.489, 2.261, 10.52], [-7.467, 2.261, 10.52], [-2.935, 0.573, 10.713], [-7.914, 0.573, 10.713], [-2.939, 3.204, 11.936], [-7.91, 3.205, 11.936], [-2.492, 4.894, 12.131], [-7.468, 4.896, 12.13], [-0.062, 3.069, 12.142], [-5.049, 3.074, 12.15], [-0.761, 5.002, 12.315], [-5.738, 5.016, 12.324], [-3.247, 0.259, 13.558], [-8.232, 0.251, 13.555], [-2.549, 2.193, 13.731], [-7.541, 2.188, 13.733], [-4.975, 0.37, 13.752], [-9.963, 0.351, 13.744], [-0.441, 2.042, 13.945], [-5.431, 2.056, 13.971], [-0.474, 4.655, 15.14], [-5.434, 4.683, 15.148], [-4.978, 3.016, 15.376], [-0.018, 2.984, 15.368], [-2.554, 4.817, 15.404], [-7.504, 4.81, 15.367], [-3.254, 2.92, 15.558], [-8.245, 2.932, 15.556], [-0.778, 2.279, 16.759], [-5.753, 2.4, 16.805], [0.018, 0.38, 16.874], [-5.095, 0.409, 16.945], [-2.484, 2.14, 16.883], [-7.462, 2.197, 16.894], [-3.048, 0.561, 17.093], [-7.895, 0.573, 17.063], [-10.453, 7.373, 18.972], [-18.077, 5.888, 19.038], [-12.967, 5.776, 19.059], [-15.447, 7.831, 18.838], [-12.932, 8.418, 19.07], [-10.521, 9.947, 19.219], [-15.605, 5.131, 19.461], [-18.008, 3.267, 19.07], [-11.952, 7.324, 21.282], [-19.574, 8.696, 21.392], [-14.332, 6.113, 21.383], [-17.242, 4.569, 21.391], [-12.088, 4.701, 21.462], [-19.468, 6.11, 21.362], [-14.552, 8.652, 21.4], [-16.869, 7.158, 21.312], [-10.581, 4.94, 23.6], [-18.049, 6.256, 23.6], [-13.07, 8.888, 23.6], [-15.56, 7.572, 23.6], [-13.07, 6.256, 23.6], [-10.581, 7.572, 23.6], [-15.56, 4.94, 23.6], [-18.049, 8.888, 23.6], [-11.56, 6.494, 25.816], [-19.028, 7.809, 25.816], [-14.05, 5.178, 25.816], [-16.539, 9.125, 25.816], [-11.56, 9.125, 25.816], [-19.028, 5.178, 25.816], [-14.05, 7.809, 25.816], [-16.539, 6.494, 25.816]]}, "notes_on_the_results": {"warnings": ["The first layer's atoms have moved sideways against one another by 1.2 Å in rms, so that layer has turned or rearranged under the rest of the film, and the results are for that structure. In PET-MAD this placing takes 1.05 J/m² to part, against a median of 0.85 for all 16.", "Relaxed from where they part, the two sides would give 1.66 J/m². The work to part is less, since a side lies lower when it's relaxed as it was first made."]}, "run_times": ["search of a film's placings with PET-MAD (96 atoms): 100 s on 16 vCPUs (AMD EPYC).", "r²SCAN+rVV10 relaxation of a slab, 5 runs (32 to 96 atoms): 115 to 586 s each on 16 vCPUs (Intel Xeon).", "r²SCAN+rVV10 levels of a slab (96 atoms): 160 s on 16 vCPUs (Intel Xeon)."]}